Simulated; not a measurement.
{"formula": "Sc2ZrSe", "space_group": "Cmcm", "property": "orbital make-up of the electronic states", "method": {"name": "r²SCAN, with Löwdin's projections of the states", "program": "our DFT code", "known_error": "In our tests on 61 crystals, our DFT code and VASP agreed within 0.05 eV on a centre and 1 point on a share nine times in ten, but another choice of orbitals often changes a share by 10 to 60% of itself, and typically moves a centre by 0.1 eV, or by 0.3 for an early metal's d and 0.7 for a metal's p."}, "notes": ["Our DFT code projects the states on free atoms' orbitals, made orthogonal by Löwdin's method, and our own script averages over energy, so counts and shares are approximate.", "A shell's centre is the mean energy of the middle 80% of its filled states, over all its element's atoms, and its marks are the means around their 10% and 90% points. Its count includes its share of the bonds, so a formally empty shell has one too.", "Energies are from the Fermi level, and states are counted down to −17 eV. A shell may have gaps between its marks, so its centre is a mean and needn't be a level. Weight in a distant band can pull a mark far out, and the centre too.", "Densities of states are of both spins, and are converged to about 5%, except beside narrow peaks and in dips. Those at the Fermi level are averaged over about 0.1 eV, so beside a steep edge they take in its tail.", "The rest of the states lies in shells that aren't named, such as most elements' outer s, or in no orbital, as between the atoms. Most metals' empty p shells aren't projected on, so their neighbours' counts and shares take in part of that weight.", "The d shell of Sc is wide enough to take in part of the neighbours' states, so its weight in the filled states and at the Fermi level can be too high.", "These states are calculated without spin–orbit coupling, which would split Se 4p."], "values": {"filled_shells": {"Sc 3d": {"electrons_per_atom": 2.0, "centre_eV": -1.38, "lower_mark_eV": -5.5, "upper_mark_eV": -0.2}, "Zr 4d": {"electrons_per_atom": 3.2, "centre_eV": -1.38, "lower_mark_eV": -4.8, "upper_mark_eV": -0.4}, "Se 4p": {"electrons_per_atom": 4.5, "centre_eV": -5.38, "lower_mark_eV": -6.3, "upper_mark_eV": -3.5}}, "states_at_the_fermi_level_per_eV_per_atom": 0.8, "mean_states_per_eV_per_atom_in_ranges_from_the_fermi_level": {"−1.5 to 0 eV": 0.98, "−0.3 to 0 eV": 0.71, "0 to 0.3 eV": 0.7, "0 to 1.5 eV": 0.85}, "shares_at_the_fermi_level_percent": {"Sc 3d": 65, "Zr 4d": 23, "Se 4p": 2, "the rest": 10}, "states_at_the_fermi_level_per_eV_per_atom_of_its_element": {"Sc 3d": 1.04, "Zr 4d": 0.73, "Se 4p": 0.051}}, "structure": {"cell": {"a": 3.575, "b": 10.675, "c": 8.702}, "sites": [["Sc", "8f", 0, 0.1359, 0.0395], ["Zr", "4c", 0, 0.4382, 0.25], ["Se", "4c", 0, 0.7312, 0.25]], "relaxed_in": "r²SCAN", "starting_structure": "a calculated one from the Alexandria database"}, "ground_state": {"method": "r²SCAN", "program": "our DFT code", "energy_above_hull_meV_per_atom": 67, "magnetic_order": "none"}, "notes_on_the_results": {"notes": ["Within 1.5 eV of the Fermi level the density of states, per eV and atom and averaged over about 0.1 eV, is highest (1.57) at −0.80 eV. It stays above half of that from −1.28 to −0.43 eV. Within 1.5 eV of the Fermi level it is lowest (0.60) at +0.35 eV."]}, "run_times": {"this_property": ["Our DFT code, r²SCAN single point with density of states (8 atoms, 484 k-points, 2,888-point k-mesh for the density of states): 41 s on 16 vCPUs (AMD EPYC)."]}}